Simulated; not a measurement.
{"formula": "CuTcBr6", "space_group": "C2/m", "property": "band gap", "method": {"name": "HSE06, without phonons or spin–orbit coupling", "program": "dft", "known_error": "In our tests on 44 magnetic insulators of 3d metals, HSE06 missed the measured gap, mostly an edge of absorption, by 0.7 eV on average, and was usually too wide."}, "notes": ["Whether the gap is direct is judged in the zone of the magnetic cell, which is 4 times as large as the crystal's primitive cell and folds its bands.", "The remaining notes are on the crystal's structure and ground state.", "r²SCAN binds monovalent Cu in halides too weakly against divalent Cu and the metal, by 0.3 to 0.5 eV for each Cu atom in our tests against measurement. So it makes the real CuCl, CuBr and CuI unstable, and halides with less Cu too stable.", "r²SCAN+rVV10 can choose the wrong magnetic order, or give one to a crystal that really has none."], "values": {"band_gap_eV": 1.42, "gap_type": "indirect, but nearly direct", "least_direct_gap_eV": 1.45}, "structure": {"cell": {"a": 6.558, "b": 10.916, "c": 6.569, "beta": 113.85}, "sites": [["Cu", "2a", 0, 0, 0], ["Tc", "2d", 0, 0.5, 0.5], ["Br", "4i", 0.2759, 0, 0.7251], ["Br", "8j", 0.2392, 0.1581, 0.2419]], "relaxed_in": "r²SCAN+rVV10", "starting_structure": "a calculated one from the Alexandria database"}, "ground_state": {"method": "r²SCAN+rVV10", "program": "dft", "energy_above_hull_meV_per_atom": 33, "band_gap_eV": 0.32, "magnetic_order": "antiferromagnetic"}, "run_times": {"this_property": ["HSE06 single point with band energies (32 atoms, 8 k-points, bands at 7 k-points, spin-polarised): 3.3 min on 32 vCPUs (Intel Xeon)."]}}